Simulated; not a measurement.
{"step": "Si–H–Si → Si–Si + H on a nearby anion, in a cell of charge +1", "site": "a vacancy of O", "place": "0.9 Å into the Si₀.₇₅Ge₀.₂₅ from interface 1, strained Si₀.₇₅Ge₀.₂₅(001) under SiO₂", "stack": "SiO₂ on strained Si₀.₇₅Ge₀.₂₅(001)", "series": ["the reactions of one O vacancy (at O208, a vacancy of O) in a stack of SiO₂ on strained Si₀.₇₅Ge₀.₂₅(001), by the reagent", "the step Si–H–Si → Si–Si + H on a nearby anion, in a cell of charge +1, at the O vacancy of amorphous SiO₂ in a stack of SiO₂ on strained Si₀.₇₅Ge₀.₂₅(001), by its depth at interface 1, strained Si₀.₇₅Ge₀.₂₅(001) under SiO₂", "Si–H–Si → Si–Si + H on a nearby anion, in a cell of charge +1, at the vacancy that O208 leaves in a stack of SiO₂ on Si(001) (model 3), and in stacks of the same bonding, by the channel's share of Ge"], "model": "The clean cell has 208 atoms and is 10.9 × 10.9 Å in the plane. It repeats 18 Å of Si₀.₇₅Ge₀.₂₅ and 12 Å of amorphous SiO₂, with no vacuum. In the plane the Si₀.₇₅Ge₀.₂₅ has r²SCAN's lattice constant of Si (a = 5.444 Å). The alloy is ordered, but its atoms that bond to the film's anions are all Si, and so are those that bear H. Its band edges are those of a 16-atom cell of another order, which in r²SCAN lay within 0.06 eV (about 10% of the gap) of the mean of six random 64-atom ones. The film is one small, fully bonded network of about 2.2 g/cm³, which stands in for the glass. The channel's atoms with one, two and three bonds to O number 2, 5 and 2 at interface 1, and 2, 5 and 0 at interface 2. The cell has the bonds of a model of SiO₂ on Si(001). That is one of 48 networks that were annealed by switching bonds under a model of springs, with six H atoms on chosen sorts of site. The learned potential PET-MAD relaxed the lowest, and r²SCAN chose among eight for a low energy, a clean gap, a small field in the channel and a usual density. The cell was aged until 47 anneals and pushes with PET-MAD proposed nothing that r²SCAN put 0.01 eV lower. r²SCAN then relaxed its atoms and its period. A real interface has many local structures, and this is only one. The disorder of so small a cell leaves a built-in field of about 0.5 V/nm in the film, in HSE06, which shifts its levels with depth. The alloy's order has two planes of pure Si and two of half Ge in turn, which a trend with depth will follow. The three planes beside interface 2 have no Ge.", "method": "Plane-wave PAW DFT in our DFT code, with waves that fade out about a cutoff of 510 eV and end at 561, the one k-point (¼, ¼, ¼) and 0.01 eV of Gaussian smearing. A model of springs sketched routes for this step, with its possible partners and the sides from which they meet. A learned potential followed those, and proposed 3 routes. The meta-GGA r²SCAN took a single point at each one's top, and relaxed the ends of the lowest 1, with all atoms free in a fixed lattice. It ran a climbing-image nudged elastic band of five inner images on 1 of them. The screened hybrid HSE06 then relaxed that route's ends and band again. The values in the double range-separated hybrid HISS are single points on HSE06's structures. A charge's periodic images are removed by this study's own solution of Komsa and Pasquarello's model for layered dielectrics. A band edge is the bulk's in the same functional, lined up by the potential in its layer. Every functional's start, top and end were solved with a search for lower electronic states. This is one step at one site of one model, and another mechanism can be lower. The energies have no vibrations, tunnelling or temperature.", "known_errors": "Against 10 measured activation energies of H₂'s reaction with dangling bonds and of the H's loss, with zero-point terms, HSE06 was 0.35 eV off on average (16% of their size). That missed our marks, but beat predicting no change between like cases. The others' mean misses were: HISS 0.36 eV (17%), r²SCAN 0.39 eV (18%). At the Si and Ge of a channel, its barriers counted from H₂ in the gas were on average 0.33 eV too low (21%), and its energies to free an H atom 0.48 eV too high (18%). Some of the measured barriers count from H₂ dissolved in the oxide, which could move that first error by 0.1 eV (6%) either way. Those are all in Si, SiGe, SiC or SiO₂, and no other material's, passivant's or step's energy was checked. In 162 cases drawn at random, a wider search from another seed found a top over 0.1 eV lower in r²SCAN for 11, by up to 1.05 eV (65% of its barrier). In 124 cases, VASP's r²SCAN barrier on the same structures differed by 0.01 eV on average (0.9%).", "conventions": "The reaction energy is the end's less the start's. Each is this route's own local minimum, with the reactants or the products side by side, and their lowest form can lie well under it. Atoms keep their numbers in the clean stack, but for added ones and the site's own H, which follow those, and z runs across the layers. Each near atom is given in one periodic image, so a bond may cross the cell's edge. An IAO charge is an atom's charge in our DFT code's intrinsic atomic orbitals. This thin cell's gap is wider than the bulk's, so it can hold a carrier on atoms that it would leave in a thick layer.", "bonds_in_HSE06": {"broken": ["Si98–H209", "Si99–H209"], "formed": ["Si98–Si99", "O108–H209"]}, "barrier_eV": {"HSE06": 1.76, "HISS": 1.98, "r²SCAN": 1.8}, "reverse_barrier_eV": {"HSE06": 1.02, "HISS": 1.15, "r²SCAN": 0.93}, "reaction_energy_eV": {"HSE06": 0.74, "HISS": 0.83, "r²SCAN": 0.86}, "agreement_of_the_functionals": {"spread_of_the_barrier": "0.22 eV, or 12% of HSE06's barrier", "all_give_the_reaction_energy_one_sign": true}, "paths": {"HSE06": {"distance_along_it_angstrom": [0.0, 0.86, 1.75, 2.35, 2.97, 3.48, 4.08], "uncorrected_energy_eV": [0.0, 0.36, 1.75, 1.06, 0.87, 0.77, 0.71], "lengths_angstrom": {"Si98–Si99": [3.39, 3.23, 2.92, 2.75, 2.66, 2.63, 2.61], "Si98–H209": [1.81, 1.91, 2.05, 2.33, 2.43, 2.52, 2.62], "Si99–H209": [1.66, 1.62, 2.02, 2.54, 2.97, 3.39, 3.84], "O108–H209": [2.96, 2.31, 1.35, 0.99, 0.97, 0.97, 0.97]}}, "r²SCAN": {"distance_along_it_angstrom": [0.0, 0.83, 1.8, 2.77, 3.83, 4.49, 5.15], "uncorrected_energy_eV": [0.0, 0.32, 1.79, 1.03, 0.84, 0.92, 0.83], "lengths_angstrom": {"Si98–Si99": [3.39, 3.25, 2.91, 2.69, 2.62, 2.61, 2.62], "Si98–H209": [1.8, 1.9, 2.06, 2.42, 2.61, 2.82, 2.63], "Si99–H209": [1.68, 1.62, 2.04, 2.89, 3.75, 3.91, 3.85], "O108–H209": [2.98, 2.38, 1.35, 0.98, 0.97, 0.97, 0.97]}}}, "hydrogen's_vibrations_in_r²SCAN": {"moving_atoms_with_all_others_held": ["H209"], "harmonic_modes_per_cm": {"start": [676, 855, 1234], "top": ["1395i", 846, 1078], "end": [452, 990, 3523]}, "zero_point_energy_to_add_eV": {"barrier": {"H": -0.052, "D": -0.037}, "reverse_barrier": {"H": -0.189, "D": -0.133}, "reaction_energy": {"H": 0.136, "D": 0.096}}}, "rates": {"about": "Estimates as (kT/h) exp(−barrier/kT), with any zero-point term above, and with no entropy or tunnelling. They are for atoms that already lie as at that end, so the supply of a reactant isn't in them. A barrier under 0.15 eV has none, nor has a path with no top between its ends, or an end that is held or that lies over a dip. The isotope ratio is from the harmonic partition functions of the modes above. An error of 0.1 eV is a factor of 18 at 125 °C, and of 6 at 400 °C.", "forward at 125 °C": {"log10_per_second": {"HSE06": -8.7, "HISS": -11.5, "r²SCAN": -9.2}, "spread_in_decades": 2.8, "rate_over_that_with_D_for_every_moving_H": 1.7}, "forward at 400 °C": {"log10_per_second": {"HSE06": 0.4, "HISS": -1.3, "r²SCAN": 0.1}, "spread_in_decades": 1.7, "rate_over_that_with_D_for_every_moving_H": 1.5}, "reverse at 125 °C": {"log10_per_second": {"HSE06": 2.4, "HISS": 0.8, "r²SCAN": 3.5}, "spread_in_decades": 2.7, "rate_over_that_with_D_for_every_moving_H": 5.5}, "reverse at 400 °C": {"log10_per_second": {"HSE06": 6.9, "HISS": 6.0, "r²SCAN": 7.6}, "spread_in_decades": 1.6, "rate_over_that_with_D_for_every_moving_H": 2.8}}, "electrons_in_HSE06": {"gap of Si₀.₇₅Ge₀.₂₅, eV": 0.91, "start": {"iao_charges": {"H209": -0.16, "Si99": 0.81, "Si98": 0.82, "O108": -0.89}, "localised orbitals over the valence edge of Si₀.₇₅Ge₀.₂₅": [{"eV": 0.8, "spin": "both", "filling": 0.0, "largest_shares": {"Si98": 0.17, "H209": 0.12, "Si99": 0.11, "Si90": 0.04}}]}, "top": {"iao_charges": {"H209": 0.2, "Si99": 0.58, "Si98": 0.66, "O108": -0.79}, "localised orbitals over the valence edge of Si₀.₇₅Ge₀.₂₅": [{"eV": 1.05, "spin": "both", "filling": 0.0, "largest_shares": {"Si98": 0.11, "H209": 0.06, "Si99": 0.05, "Si85": 0.04}}]}, "end": {"iao_charges": {"H209": 0.43, "Si99": 0.59, "Si98": 0.53, "O108": -0.73}}}, "ends_in_HSE06": {"start": [{"atom": "H209", "bonds_angstrom": {"Si99": 1.665, "Si98": 1.814}, "bond_angles_degrees": [153.5]}, {"atom": "Si99", "bonds_angstrom": {"O190": 1.621, "H209": 1.665, "Si92": 2.335, "Ge91": 2.358}, "bond_angles_degrees": [100.1, 106.6, 107.1, 111.4, 113.2, 116.9]}, {"atom": "Si98", "bonds_angstrom": {"O203": 1.61, "H209": 1.814, "Ge95": 2.284, "Si90": 2.306}, "bond_angles_degrees": [93.1, 104.7, 107.9, 109.4, 113.8, 124.9]}, {"atom": "O108", "bonds_angstrom": {"Si97": 1.635, "Si90": 1.685}, "bond_angles_degrees": [116.2]}], "end": [{"atom": "H209", "bonds_angstrom": {"O108": 0.969}}, {"atom": "Si99", "bonds_angstrom": {"O190": 1.652, "Si92": 2.361, "Ge91": 2.393, "Si98": 2.607}, "bond_angles_degrees": [97.8, 103.2, 105.0, 107.6, 113.1, 127.7]}, {"atom": "Si98", "bonds_angstrom": {"O203": 1.673, "Ge95": 2.321, "Si90": 2.349, "Si99": 2.607}, "bond_angles_degrees": [98.4, 103.7, 105.5, 109.3, 110.6, 128.0]}, {"atom": "O108", "bonds_angstrom": {"H209": 0.969, "Si97": 1.728, "Si90": 1.911}, "bond_angles_degrees": [115.3, 116.0, 125.7]}]}, "near_atoms_in_HSE06_angstrom": {"start": {"H209": [0.71, 1.22, -0.12], "O108": [0.02, -1.66, -0.05], "Si99": [-0.54, 2.26, -0.48], "Si98": [2.08, 0.12, -0.57], "Si90": [0.69, -1.42, -1.58], "Si97": [-1.47, -2.32, -0.02], "O203": [2.76, -0.41, 0.79], "Ge91": [-2.11, 1.02, -1.73], "O190": [-1.14, 2.78, 0.94], "Si81": [-0.72, -0.3, -3.13], "Si102": [-3.11, -0.74, -0.51], "O107": [-1.19, -3.44, -1.16], "O197": [-1.95, -3.1, 1.31], "Si92": [0.57, 3.82, -1.8], "O157": [0.97, -1.4, 3.77], "Ge95": [3.56, 1.47, -1.68], "O177": [-1.61, -1.73, 3.44], "Si131": [-2.49, 3.3, 1.67], "Si123": [4.06, -0.95, 1.62], "O191": [-3.55, 2.06, 1.71], "Si84": [2.0, 2.53, -3.15], "Si124": [-0.5, -1.0, 4.34], "Si82": [1.92, -2.95, -2.94], "O200": [2.48, 3.18, 2.27], "H106": [0.75, -4.72, 0.3], "Si127": [2.43, -2.0, 3.98], "Si100": [1.7, 5.26, -0.38], "O196": [-3.1, 4.57, 0.87], "Si85": [4.71, -0.23, -3.0]}, "top, those over 0.1 Å from the start": {"H209": [0.0, 0.0, 0.0], "O108": [-0.13, -1.34, -0.11], "Si99": [-0.41, 1.94, -0.36], "Si98": [1.96, 0.25, -0.54], "Si90": [0.71, -1.34, -1.69], "Si97": [-1.58, -2.2, -0.03], "O190": [-1.09, 2.62, 0.97], "Si102": [-3.23, -0.69, -0.58], "O107": [-1.15, -3.32, -1.12], "O197": [-1.94, -2.97, 1.32], "Si92": [0.56, 3.65, -1.73], "O196": [-3.01, 4.51, 0.81]}, "end, those over 0.1 Å from the start": {"H209": [0.55, -1.49, 0.83], "O108": [0.08, -1.8, 0.04], "Si99": [-0.29, 2.07, -0.35], "Si98": [1.77, 0.48, -0.41], "Si90": [0.82, -1.27, -1.64], "O203": [2.51, -0.29, 0.88], "Ge91": [-2.01, 1.08, -1.68], "O190": [-1.07, 2.67, 0.97], "Si123": [3.9, -0.86, 1.54]}}, "run_times": ["r²SCAN relaxation in our DFT code (208 atoms): 37 s on 16 vCPUs (AMD EPYC).", "r²SCAN single point with a search for lower states in our DFT code, 4 runs (208 atoms): 97 to 342 s each on 16 vCPUs (AMD EPYC, Intel Xeon).", "sketches of the reaction's routes from a model of springs: 4 s on 2 vCPUs (AMD EPYC).", "searches for saddles and their ends with a learned potential, and not DFT (208 atoms): 7 s on one shared H100.", "r²SCAN single point in our DFT code, 3 runs (208 atoms): 38 to 100 s each on 16 vCPUs (Intel Xeon).", "r²SCAN relaxation of a reaction's end in our DFT code, 2 runs (208 atoms): 96 to 97 s each on 16 vCPUs (Intel Xeon).", "r²SCAN elastic band in our DFT code (208 atoms): 893 s on 16 vCPUs (Intel Xeon).", "HSE06 relaxation in our DFT code (208 atoms): 221 s on 16 vCPUs (AMD EPYC).", "HSE06 single point with a search for lower states in our DFT code, 4 runs (208 atoms): 29 to 34 s each on one H100.", "HSE06 relaxation of a reaction's end in our DFT code, 2 runs (208 atoms): 153 to 266 s each on 16 vCPUs (AMD EPYC, Intel Xeon).", "HSE06 elastic band in our DFT code (208 atoms): 1,649 s on 32 vCPUs (AMD EPYC).", "HISS single point with a search for lower states in our DFT code, 2 runs (208 atoms): 402 to 891 s each on 32 vCPUs (AMD EPYC, Intel Xeon).", "HISS single point with a search for lower states in our DFT code (208 atoms): 58 s on one H200.", "HISS single point with a search for lower states in our DFT code (208 atoms): 44 s on one H100.", "r²SCAN displacements of hydrogen in our DFT code, 3 runs (208 atoms): 119 to 284 s each on 16 vCPUs (AMD EPYC, Intel Xeon)."]}